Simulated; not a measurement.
{"property": "binding energies and charge levels of a defect pair", "host": "monoclinic HfO₂", "formula": "HfO2", "space_group": "P2_1/c", "defect": "Mg on a site of Hf next to Nb on a site of Hf", "symbol": "Mg_Hf–Nb_Hf", "method": "The defects' values and the gaps are calculated by DFT, and not measured. The main ones are the hybrid HSE06's, with PBE0's and r²SCAN's beside them where those were obtained. The program is the DFT code, a plane-wave PAW code, at 420 eV, with one mean-value k-point in each supercell. In every functional the cell is held at r²SCAN's lattice, and the host's sites and the distances between them are r²SCAN's. At each charge r²SCAN relaxed many starts in the small cell (sites, bonds made or broken, spins and random moves), and the best of those in the main cell. HSE06 then relaxed the best few at the charges that might be stable, with further starts where a carrier might settle on one atom. PBE0, whose gap is wider, relaxed HSE06's lowest states again. Charged cells have Kumagai and Oba's correction (Phys. Rev. B 89, 195205), by our own code, with the static permittivity. Band edges are the perfect crystal's in the same functional, a hybrid's from a coarse mesh plus r²SCAN's change to a fine one, and they aren't shifted to the measured gap. As a check of the size, r²SCAN's lowest structures were relaxed again in the large cell. There is no spin–orbit coupling, dispersion term or vibrational energy. Each run's spin is collinear and fixed. Open shells with no net spin were tried only on dangling bonds in a covalent crystal, or where some moments had turned over by themselves. Holes on separate anions were mostly tried only with parallel spins, so their net spin is undecided.", "known_error": "Against 60 measured levels of pairs, most of them in Si and none a deep one in an oxide, this method's HSE06 missed by 0.09 eV on average and by at most 0.42, so close levels or spins may be in the wrong order, and 14 of the 60 came out metastable or at or beyond a band's edge. Against 18 measured binding energies HSE06 missed by 0.21 eV on average and by at most 0.74, nearly always binding too strongly. Other functionals' values weren't checked against measurements. Levels in wide-gap oxides and nitrides are probably less sure, since they move with the share of exact exchange. The large cell moved about 95% of r²SCAN's levels and bindings by 0.09 eV or less, though it tends to move a layered host's further. Searching 61 defects again, with three times the random moves, found a lower state in HSE06 for 5 of them, by 0.2 to 0.5 eV, and at 7 of 183 stable charges.", "definitions": "The two parts are nearest neighbours of their kinds of site, and an interstitial lies beside its partner or on an atom beside it. A binding energy is the separate parts' energy less the pair's, so it's positive where they attract. At a fixed charge the parts share it in the cheapest way that their counted states allow, which may leave a hole (h⁺) or an electron (e⁻) to the crystal. At a given Fermi level each has its own stable charge, and electrons come and go at that level. A neutral defect is the lowest of its neutral state and its charged ones with their carriers given to the crystal, at the band's edge or self-trapped. Each charge has the lowest sites, shape and spin that were found for it, so a level may join states on unlike sites. Levels are thermodynamic. Stable charges, structures and unlabelled values are HSE06's. A level at or just beyond an edge is of a localised state, and may lie inside the real gap, above all where HSE06's is too narrow. Another functional's values are for the same charges, from its own valence band, and may lie outside its own gap. They're left out where no such state was obtained in it, or its lowest isn't counted. A state isn't counted if a carrier has over 30% of its weight spread on the far half of the atoms, so shallow, hydrogen-like levels are missing, and such a donor or acceptor shows as charged across the gap. Nor is one in which the host breaks down at an extreme charge, by joining its anions with more holes than the parts bring or by further atoms leaving their sites, though most that have a milder charge's shape do count, as do most pairs with v_O at +2. Such states weren't searched in full. A state's energy is its cell's less the perfect cell's, with its electrons exchanged at the valence band's top and no reservoir for its atoms. Its nearest atoms are in Å from its middle. An atom's moment is the spin in its share of the cell, which can be a neighbour's dangling bond's. A small v is a vacancy.", "notes_with_values_in_HSE06_unless_they_name_another_method": ["Some of these results are doubtful; see the notes after them."], "band_gap_eV": {"HSE06": 5.69, "PBE0": 6.45, "r2SCAN": 4.59}, "binding_energies": {"at_fixed_charge": [{"reaction": "Mg_Hf(0) + Nb_Hf(+1) → Mg_Hf–Nb_Hf(+1)", "binding_eV": {"HSE06": 0.24, "PBE0": 0.24, "r2SCAN": 0.23, "r2SCAN_in_the_large_cell": 0.24}}, {"reaction": "Mg_Hf(-2) + Nb_Hf(+1) → Mg_Hf–Nb_Hf(-1)", "binding_eV": {"HSE06": 0.65, "PBE0": 0.65, "r2SCAN": 0.62, "r2SCAN_in_the_large_cell": 0.61}}, {"reaction": "Mg_Hf(-2) + Nb_Hf(0) → Mg_Hf–Nb_Hf(-2)", "binding_eV": {"HSE06": 0.12, "PBE0": 0.12, "r2SCAN": 0.12, "r2SCAN_in_the_large_cell": 0.1}}, {"reaction": "Mg_Hf(-2) + Nb_Hf(-1) → Mg_Hf–Nb_Hf(-3)", "binding_eV": {"HSE06": -0.39, "PBE0": -0.39, "r2SCAN": -0.36, "r2SCAN_in_the_large_cell": -0.39}}], "by_fermi_level_in_HSE06": [{"fermi_level": "the host's own trapped hole's", "reaction": "Mg_Hf(+2) + Nb_Hf(+1) + 2 e⁻ → Mg_Hf–Nb_Hf(+1)", "doubt": "Undecided, since in HSE06 it would move by -0.4 eV with the rearranged states that aren't counted.", "binding_eV": {"HSE06": -0.31}}, {"fermi_level": "mid-gap", "reaction": "Mg_Hf(-2) + Nb_Hf(+1) → Mg_Hf–Nb_Hf(-1)", "binding_eV": {"HSE06": 0.65}}, {"fermi_level": "the conduction band's bottom", "reaction": "Mg_Hf(-2) + Nb_Hf(-1) → Mg_Hf–Nb_Hf(-3)", "binding_eV": {"HSE06": -0.39}}], "between_neutral_defects_in_HSE06": {"binding_eV": {"HSE06": 2.58}, "with_their_carriers_in_the_crystal": []}, "further_apart_in_r2SCAN": {"charge": -1, "about": "Some pairings beyond nearest neighbours, on the nearest pair's kinds of site, each relaxed once at its spin, with no search. A negative energy means that it's bound more strongly.", "pairings": [{"sites_apart_Å": 4.54, "energy_above_the_nearest_pair_eV": {"r2SCAN": 0.28}}]}}, "stable_charges_in_HSE06": [1, -1, -2, -3], "charge_transition_levels": [{"transition": "(+1/-1)", "above_valence_band_eV": {"HSE06": 1.12, "PBE0": 1.5, "r2SCAN": 0.28, "r2SCAN_in_the_large_cell": 0.3}, "below_conduction_band_in_HSE06_eV": 4.57}, {"transition": "(-1/-2)", "above_valence_band_eV": {"HSE06": 4.28, "PBE0": 4.66, "r2SCAN": 3.65, "r2SCAN_in_the_large_cell": 3.66}, "below_conduction_band_in_HSE06_eV": 1.41}, {"transition": "(-2/-3)", "above_valence_band_eV": {"HSE06": 5.02, "PBE0": 5.42, "r2SCAN": 4.24, "r2SCAN_in_the_large_cell": 4.26}, "below_conduction_band_in_HSE06_eV": 0.66}], "levels_of_metastable_charges_between": [{"transition": "(+1/0)", "above_valence_band_eV": {"HSE06": 1.41, "r2SCAN": 0.4}, "below_conduction_band_in_HSE06_eV": 4.27}, {"transition": "(0/-1)", "above_valence_band_eV": {"HSE06": 0.82, "r2SCAN": 0.17}, "below_conduction_band_in_HSE06_eV": 4.86}], "parts_alone": {"Mg_Hf": {"stable_charges_in_HSE06": [2, 1, 0, -2], "charge_transition_levels": [{"transition": "(+2/+1)", "above_valence_band_eV": {"HSE06": 0.16, "PBE0": 0.54}, "below_conduction_band_in_HSE06_eV": 5.53}, {"transition": "(+1/0)", "above_valence_band_eV": {"HSE06": 0.61, "PBE0": 0.99}, "below_conduction_band_in_HSE06_eV": 5.08}, {"transition": "(0/-2)", "above_valence_band_eV": {"HSE06": 1.32, "PBE0": 1.7, "r2SCAN": 0.48, "r2SCAN_in_the_large_cell": 0.48}, "below_conduction_band_in_HSE06_eV": 4.37}], "levels_of_metastable_charges_between": [{"transition": "(0/-1)", "above_valence_band_eV": {"HSE06": 1.61, "PBE0": 1.99, "r2SCAN": 0.58, "r2SCAN_in_the_large_cell": 0.6}, "below_conduction_band_in_HSE06_eV": 4.08}, {"transition": "(-1/-2)", "above_valence_band_eV": {"HSE06": 1.03, "PBE0": 1.42, "r2SCAN": 0.37, "r2SCAN_in_the_large_cell": 0.36}, "below_conduction_band_in_HSE06_eV": 4.66}]}, "Nb_Hf": {"stable_charges_in_HSE06": [1, 0, -1], "charge_transition_levels": [{"transition": "(+1/0)", "above_valence_band_eV": {"HSE06": 3.75, "PBE0": 4.13, "r2SCAN": 3.15, "r2SCAN_in_the_large_cell": 3.15}, "below_conduction_band_in_HSE06_eV": 1.94}, {"transition": "(0/-1)", "above_valence_band_eV": {"HSE06": 4.51, "PBE0": 4.9, "r2SCAN": 3.76, "r2SCAN_in_the_large_cell": 3.76}, "below_conduction_band_in_HSE06_eV": 1.17}]}}, "states": [{"method": "HSE06", "charge": 1, "stable_for_fermi_levels_eV": [0.0, 1.12], "net_spin_μB": 0, "structure": "One Mg lies on a 7-fold site of Hf, with 7 O at 2.03 to 2.28 Å. One Nb lies on a 7-fold site of Hf, with 7 O at 1.85 to 2.30 Å. Those two atoms are 3.81 Å apart. Of the host's other atoms, these have drawn together: O–O from 2.79 to 1.46 Å. Of the host's other atoms, these have drawn apart: Hf–O from 2.14 to 3.05 Å.", "energy_eV": {"HSE06": 24971.758}, "of_which_Kumagai_Oba_correction_eV": -0.173, "nearest_atoms": ["Mg -1.48 1.18 0.20", "Nb 1.48 -1.18 -0.20", "O 0.41 0.14 0.51", "O -0.09 -2.30 -0.49", "O -2.04 -0.15 -1.22", "O 0.82 -0.59 -2.04", "O -0.21 2.78 0.33", "O 2.16 -2.61 1.12", "O 3.03 -0.13 -1.13", "O -2.48 -0.20 1.44", "O -2.92 2.50 1.27", "O -0.33 2.35 1.72", "O 2.69 -0.18 1.42", "O -2.40 2.46 -1.44", "O 2.62 -2.75 -1.43"], "next_state_found": {"method": "HSE06", "higher_by_eV": {"HSE06": 0.09}, "net_spin_μB": 0, "structure": "One Mg lies on a 7-fold site of Hf, with 7 O at 2.05 to 2.31 Å. One Nb lies on a 7-fold site of Hf, with 7 O at 1.92 to 2.26 Å. Those two atoms are 3.21 Å apart. Of the host's other atoms, these have drawn together: O–O from 2.79 to 1.46 Å. Of the host's other atoms, these have drawn apart: Hf–O from 2.14 to 3.04 Å."}}, {"method": "HSE06", "charge": 0, "stable_for_fermi_levels_eV": null, "net_spin_μB": 1, "structure": "One Mg lies on a 7-fold site of Hf, with 7 O at 2.10 to 2.49 Å. One Nb lies on a 7-fold site of Hf, with 7 O at 1.84 to 2.30 Å. Those two atoms are 3.78 Å apart. Its largest moments, in μB, are 0.86 on O.", "energy_eV": {"HSE06": 24973.171}, "of_which_Kumagai_Oba_correction_eV": 0}, {"method": "HSE06", "charge": -1, "stable_for_fermi_levels_eV": [1.12, 4.28], "net_spin_μB": 0, "structure": "One Mg lies on a 7-fold site of Hf, with 7 O at 2.05 to 2.44 Å. One Nb lies on a 7-fold site of Hf, with 7 O at 1.85 to 2.26 Å. Those two atoms are 3.19 Å apart.", "energy_eV": {"HSE06": 24973.993}, "of_which_Kumagai_Oba_correction_eV": 0.359, "nearest_atoms": ["Mg -1.16 0.20 -1.07", "Nb 1.16 -0.20 1.07", "O -0.33 0.89 0.94", "O 0.10 -1.64 1.79", "O 0.58 -0.81 -0.70", "O -0.06 1.78 -1.80", "O 1.90 1.25 2.46", "O -1.88 -1.22 -2.52", "O 2.82 -1.26 0.16", "O -2.73 1.38 -0.05", "O 2.35 -1.20 2.70", "O 2.33 1.35 -0.09", "O -2.32 -1.34 0.14", "O -2.43 1.37 -2.79"], "next_state_found": {"method": "HSE06", "higher_by_eV": {"HSE06": 0.02}, "net_spin_μB": 0, "structure": "One Mg lies on a 7-fold site of Hf, with 7 O at 2.01 to 2.42 Å. One Nb lies on a 7-fold site of Hf, with 7 O at 1.84 to 2.31 Å. Those two atoms are 3.39 Å apart."}}, {"method": "HSE06", "charge": -2, "stable_for_fermi_levels_eV": [4.28, 5.02], "net_spin_μB": 1, "structure": "One Mg lies on a 7-fold site of Hf, with 7 O at 2.05 to 2.49 Å. One Nb lies on a 7-fold site of Hf, with 7 O at 1.92 to 2.30 Å. Those two atoms are 3.77 Å apart. Its largest moments, in μB, are 0.76 on Nb.", "energy_eV": {"HSE06": 24978.27}, "of_which_Kumagai_Oba_correction_eV": 0.89, "nearest_atoms": ["Mg -1.40 -1.24 0.25", "Nb 1.40 1.24 -0.25", "O 0.33 -0.18 0.49", "O -0.25 2.41 -0.54", "O -0.31 -2.82 -0.54", "O 0.71 0.65 -2.12", "O -0.71 -1.95 2.13", "O 2.99 0.18 -1.23", "O 2.04 2.76 1.17", "O -2.14 0.18 -1.25", "O 2.60 0.24 1.39", "O -2.59 0.30 1.41", "O -3.09 -2.43 1.21", "O 2.51 2.85 -1.46", "O -2.69 -2.41 -1.52"], "next_state_found": {"method": "HSE06", "higher_by_eV": {"HSE06": 0.05}, "net_spin_μB": 1, "structure": "One Mg lies on a 7-fold site of Hf, with 7 O at 2.03 to 2.44 Å. One Nb lies on a 7-fold site of Hf, with 7 O at 1.98 to 2.26 Å. Those two atoms are 3.41 Å apart. Its largest moments, in μB, are 0.76 on Nb."}}, {"method": "HSE06", "charge": -3, "stable_for_fermi_levels_eV": [5.02, 5.69], "net_spin_μB": 2, "structure": "One Mg lies on a 7-fold site of Hf, with 7 O at 2.00 to 2.57 Å. One Nb lies on a 7-fold site of Hf, with 7 O at 2.05 to 2.30 Å. Those two atoms are 3.14 Å apart. Its largest moments, in μB, are 1.44 on Nb.", "energy_eV": {"HSE06": 24983.293}, "of_which_Kumagai_Oba_correction_eV": 1.618, "nearest_atoms": ["Mg -1.19 0.19 -1.01", "Nb 1.19 -0.19 1.01", "O 0.48 -0.89 -0.81", "O -0.53 0.92 0.84", "O -0.14 1.77 -1.85", "O -0.03 -1.73 1.81", "O -1.97 -1.22 -2.57", "O 1.83 1.35 2.53", "O -2.42 -1.35 0.10", "O 2.88 -1.33 0.02", "O 2.29 1.41 -0.16", "O -2.92 1.38 -0.11", "O 2.34 -1.24 2.70", "O -2.53 1.38 -2.85"], "next_state_found": {"method": "HSE06", "higher_by_eV": {"HSE06": 0.14}, "net_spin_μB": 2, "structure": "One Nb lies on a 7-fold site of Hf, with 7 O at 2.07 to 2.28 Å. One Mg lies on a 7-fold site of Hf, with 7 O at 2.03 to 2.51 Å. Those two atoms are 3.38 Å apart. Its largest moments, in μB, are 1.45 on Nb."}}, {"method": "HSE06", "charge": -4, "stable_for_fermi_levels_eV": null, "net_spin_μB": 1, "structure": "One Nb lies on a 7-fold site of Hf, with 7 O at 2.09 to 2.30 Å. One Mg lies on a 7-fold site of Hf, with 7 O at 2.03 to 2.54 Å. Those two atoms are 3.36 Å apart. Its largest moments, in μB, are 0.95 on Nb.", "energy_eV": {"HSE06": 24989.654}, "of_which_Kumagai_Oba_correction_eV": 2.497}, {"method": "HSE06", "charge": -5, "stable_for_fermi_levels_eV": null, "net_spin_μB": 0, "structure": "One Mg lies on a 7-fold site of Hf, with 7 O at 2.02 to 2.54 Å. One Nb lies on a 7-fold site of Hf, with 7 O at 2.06 to 2.50 Å and 1 Hf at 2.79 Å. Those two atoms are 4.21 Å apart.", "energy_eV": {"HSE06": 24995.864}, "of_which_Kumagai_Oba_correction_eV": 3.433}], "search": {"charges_tried": [-5, -4, -3, -2, -1, 0, 1, 2], "r2SCAN_relaxations_in_the_small_cell": 404, "r2SCAN_relaxations_in_the_main_cell": 48, "HSE06_relaxations": 37}, "host_crystal": {"lattice": "relaxed in r²SCAN", "primitive_cell_Å": ["5.1140 0.0000 -0.0063", "0.0000 5.1815 0.0000", "-0.8642 0.0000 5.2243"], "atoms_Å": ["Hf 0.8923 0.2168 1.5230", "Hf 3.3574 4.9648 3.6950", "Hf 3.7896 2.8075 1.0828", "Hf 0.4602 2.3740 4.1351", "O -0.1845 3.8465 2.7241", "O 4.4343 1.3350 2.4938", "O 4.0022 1.2557 5.1060", "O 0.2476 3.9258 0.1120", "O 1.6318 0.8613 3.4243", "O 2.6180 4.3202 1.7937", "O 2.1859 3.4521 4.4058", "O 2.0639 1.7294 0.8121"], "static_permittivity_in_r2SCAN_xx_yy_zz": [19.8, 18.3, 15.0], "supercells": {"small": {"atoms": 96, "nearest_image_Å": 10.6}, "main": {"atoms": 144, "nearest_image_Å": 12.4, "matrix": [[-1, 2, -1], [1, 2, 1], [2, -1, -1]], "k_point": [0.23, -0.23, -0.208]}, "large": {"atoms": 288, "nearest_image_Å": 15.9}}}, "notes_on_the_results": {"notes_with_values_in_HSE06_unless_they_name_another_method": ["Mg_Hf–Nb_Hf(+1) has more bonds between the host's anions than at -1, so its further holes may be held by the rearranged host as much as by the defect.", "Mg_Hf–Nb_Hf(+2) has a state in which atoms of the host have joined or left their sites to take the further holes, which isn't counted. It would lie under the less positive charges for a Fermi level below 0.55 eV.", "Mg_Hf(+2) has more bonds between the host's anions than at -2, so its further holes may be held by the rearranged host as much as by the defect.", "Mg_Hf(+1) has more bonds between the host's anions than at -2, so its further holes may be held by the rearranged host as much as by the defect.", "Mg_Hf(+1) has a state in which atoms of the host have joined or left their sites to take the further holes, which isn't counted. It would lie under the less positive charges for a Fermi level below 0.79 eV. The state that is given lies 0.19 eV above it.", "Mg_Hf(+2) has a state in which atoms of the host have joined or left their sites to take the further holes, which isn't counted. It would lie under the less positive charges for a Fermi level below 0.81 eV. The state that is given lies 0.86 eV above it.", "In HSE06 the host traps a hole by itself, 0.10 eV from the band's edge, so a further one that a defect holds no more than 0.05 eV deeper isn't counted."]}, "run_times": ["search of many r²SCAN relaxations, four at a time, in the small cell, 12 runs (96 atoms): 1,093 to 3,970 s each on 16 vCPUs (AMD EPYC).", "r²SCAN relaxation, in the main cell, 50 runs: 79 to 603 s each on 8 vCPUs (AMD EPYC, Intel Xeon).", "HSE06 band edges, in the primitive cell (12 atoms): 17 s on 32 vCPUs (AMD EPYC).", "r²SCAN band edges, in the primitive cell, 2 runs (12 atoms): 8 to 42 s each on 32 vCPUs (AMD EPYC).", "HSE06 relaxation, in the main cell, 38 runs: 7 to 35 s each on one H100.", "r²SCAN relaxation, in the large cell: 94 s on 32 vCPUs (AMD EPYC).", "r²SCAN relaxation, in the large cell, 4 runs: 8 to 12 s each on one H100.", "PBE0 relaxation, in the main cell, 6 runs: 6 to 13 s each on one H100.", "PBE0 band edges, in the primitive cell (12 atoms): 15 s on 32 vCPUs (AMD EPYC)."]}